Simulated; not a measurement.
{"step": "SiH3N(CH3)2* → N(CH3)2* + SiH3*", "covered_by": "CO*, 12 in the cell, or 9.6 a nm²", "face": "tetragonal WSi₂(112)", "about": "Part of a network of reactions for the thermal atomic layer deposition of WSi2 on itself. The slab was cut from the crystal at rev-vdW-DF2's lattice (a = 3.226, c = 7.858 Å), and is 8.4 Å thick, with its lowest 57% of atoms held and Si outermost. In rev-vdW-DF2 it had the lowest surface energy of 19 endings of 9 low-index faces that aren't polar, each in its smallest cell, at chemical potentials midway between those of the film's equilibria with its two neighbouring solids. In rev-vdW-DF2's tests of this slab with Cl, CO and an adatom, a finer k-mesh than the energies' moved an energy of adsorption by up to 0.005 eV (0.3%), a wider cell (where the site was the same) by 0.04 eV (2.4%), and more held layers by 0.09 eV (5.5%), where the percentages are of those energies' mean size. Its outer atoms shift off their symmetric places, in patterns that lie within 0.02 eV a cell of one another. The film is taken to be this form of the crystal, though it may grow in another, or be amorphous.", "method": "Plane-wave PAW DFT in our DFT code. rev-vdW-DF2 made the structures and vibrations, from starts that learned potentials proposed, and r²SCAN+rVV10, optB88-vdW and RPBE are single points on those structures. optB88-vdW is close kin to rev-vdW-DF2, so their agreement shows little. RPBE has no dispersion, so it binds large fragments too weakly, to the slab and to each other. A star marks what is adsorbed. Energies are electronic, with no zero-point energy unless they say so. PET-MAD ran with D3 dispersion. The slab is W24Si60, with its lowest 48 atoms held, in a cell of 1.24 nm² by 27.5 Å, with a dipole correction. Its k-mesh is 2×2 shifted for structures and 3×3 for energies, which are extrapolated from a Gaussian smearing of 0.2 eV. Each energy had a search for lower electronic states. rev-vdW-DF2's also tested for a magnet, and the other methods have spin only where it found one. In a bond or a structure the slab's atoms are marked (s) and the layer's (l), and z is from the slab's highest atom under the layer alone. Atoms count as bonded within 1.22 times the sum of their covalent radii plus 0.1 Å, and hollows of different stacking aren't told apart. Wavenumbers are with the slab held still, so by the reduced mass the stretch of a bond to one of its atoms is too low, by up to about half where that atom is much the lighter. The layer is held still too, so the stretch of a heavy atom's bond to one of its light atoms can be several times too low. The layer's copies are spectators, and whatever the equation names is added to them. Every structure has that same count, which stay whole on the slab but are arranged anew, and its energy is taken against the layer alone, as its own search arranged it, which needn't be the lowest way. What is added can squeeze the spectators into the rest of a small cell, which can cost more than on a wide face at this coverage. Only a metal atom that is added, bare or in a complex, may bond to spectators, and not if one of its ligands is their like. Any other bond to one counts as another species, and so as another step. Whether such a layer would form, or last at a process's temperature, isn't tested here. Each reactant and product is at its lowest found, in a cell of its own with the whole layer. But SiH3N(CH3)2* was sought by landing the free molecule, so a lower form may lie behind a barrier. A path may pass through such a form, and the values still count from the given one.", "the_layer_alone_in_rev-vdW-DF2": {"copies_by_their_bonds": {"C to 2 Si": 5, "C to 1 W": 3, "C to 1 Si and 1 W": 3, "C to 1 Si": 1}, "it_rebuilds_the_face": "It moves atoms of the slab by up to about 1.7 Å."}, "search": "The learned potential PET-MAD began 36 scans and 80 guesses with the bonds half made, tried tops in 96 further arrangements of the spectators, and refined the lowest. DFT tried 1 of its lowest paths, and a lower one may exist. Moves between sites, of the spectators too, are taken to be faster than the step.", "known_errors": ["Against 15 barriers of small molecules on Ru, Rh, Ir and NiAl, derived from measurements (three are those of functionals that match molecular beams, one of them RPBE), the mean absolute error was 0.41 eV (46% of the mean size) in rev-vdW-DF2, 0.50 (55%) in r²SCAN+rVV10, 0.35 (39%) in optB88-vdW and 0.16 (18%) in RPBE. On average rev-vdW-DF2 put the 7 from the gas 0.56 eV (77%) too low, the 5 splittings on the surface 0.29 eV (31%) too low and the 3 recombinations 0.28 eV (22%) too high. In rev-vdW-DF2, 29 differences between them of over 0.2 eV (0.87 on average) were 58% off, and 86% had the right sign. So rev-vdW-DF2 missed our pass mark (0.2 eV and 25%, with differences under 50% off and 85% right in sign). RPBE met it. Trends between faces are barely tested. No measured case had a halogen, a precursor or a large ligand, or was on Mo or a silicide.", "That check is of clean faces. Among spectators only two values were checked, water's binding among O on Ru and CO's barrier to burning among O on Rh (with 0.44 of a layer, against the measured 0.5), and the mean absolute error was 0.18 eV (20% of the mean size) in rev-vdW-DF2, 0.33 (37%) in r²SCAN+rVV10, 0.18 (21%) in optB88-vdW and 0.27 (30%) in RPBE. These are too few for a pass.", "A lower arrangement may exist. A fragment that is no step's reactant has seldom had such a start.", "Of 161 random states and tops on covered faces, a search twice as long from another seed found one lower by over 0.1 eV for 29 (18%), by 1.12 eV at most, and only a higher one for 25. It found one for 1 of the 2 that had none.", "In 14 random cases with no spin in the narrower cells, VASP's r²SCAN+rVV10 gave the saddles' heights over their two ends within 0.008 eV of this program's on average (1.0% of their mean size), and 0.04 eV at worst."], "outcome": "The top is a saddle that was converged on DFT's forces, with a negative curvature along its mode. DFT relaxations from its two sides gave the structures before and after it. Those could stop at 0.05 eV/Å, so either may be a shelf and no true minimum.", "top_above_the_reactants_eV": {"covered": {"rev-vdW-DF2": 1.27, "r²SCAN+rVV10": 1.35, "optB88-vdW": 1.15, "RPBE": 1.79, "range": "0.64 eV, 46% of their mean size (0.20 eV without RPBE)"}, "clean": {"rev-vdW-DF2": 0.61, "r²SCAN+rVV10": 0.7, "optB88-vdW": 0.64, "RPBE": 0.63}}, "top_above_the_free_molecule_eV": {"covered": {"r²SCAN+rVV10": 0.83, "optB88-vdW": 0.5, "RPBE": 1.91, "signs": "agree"}, "clean": {"rev-vdW-DF2": -0.71, "r²SCAN+rVV10": -0.73, "optB88-vdW": -0.69, "RPBE": 0.39}}, "rise_of_the_top_from_the_clean_face_eV": {"r²SCAN+rVV10": 1.56, "optB88-vdW": 1.19, "RPBE": 1.51, "signs": "agree"}, "rates": {"about": "By transition-state theory, at kT/h over the highest in free energy of the top and the two sides, with no tunnelling, diffusion or count of equivalent paths. Where two fragments meet, a constant is per site, and is to be multiplied by both coverages. The adsorbate's atoms vibrate harmonically on a rigid slab, with imaginary modes and those under 50 cm⁻¹ raised to that, which understates the entropy of what is loosely bound. They leave out the layer's own vibrations and the entropy of its arrangements. The products apart have no energy here, so no rise to them is counted.", "°C": [200, 300, 400], "forward": {"rev-vdW-DF2_zero_point_change_to_the_top_eV": 0.02, "rev-vdW-DF2_prefactor_over_the_top_at_300_°C_per_s": "1.7e+11", "log10_rate_constant_per_s": {"rev-vdW-DF2": [-2.5, -0.1, 1.6], "r²SCAN+rVV10": [-3.4, -0.9, 0.9], "optB88-vdW": [-1.2, 0.9, 2.5], "RPBE": [-8.0, -4.6, -2.3], "range": [6.8, 5.5, 4.8], "range_without_RPBE": [2.2, 1.8, 1.6]}}, "from_the_gas": {"about": "Of an ideal gas that is trapped at every collision, and then either leaves or takes this step, on 15 sites a nm². It assumes a free way to where the path begins, which may be a ready hole in the layer, so the real chance may be orders of magnitude lower.", "collisions_per_site_and_s_at_10_Pa": [9300.0, 8500.0, 7800.0], "log10_chance_per_collision_if_the_way_in_is_free": {"rev-vdW-DF2": [-15.0, -13.4, -12.2], "r²SCAN+rVV10": [-16.0, -14.2, -12.9], "optB88-vdW": [-12.5, -11.3, -10.4], "RPBE": [-27.5, -23.7, -21.0], "range": [15.0, 12.4, 10.6], "range_without_RPBE": [3.5, 2.9, 2.5]}}}, "in_rev-vdW-DF2": {"apart": {"SiH3N(CH3)2*": "H to 1 Si", "SiH3*": "Si to 1 Si"}, "along_the_path": {"before": {"eV_against_the_top_on_the_structures_mesh": -1.29, "parting_N5–Si10_Å": 1.85, "bonded": "N to 1 Si"}, "top": {"eV_against_the_top_on_the_structures_mesh": 0.0, "parting_N5–Si10_Å": 2.17, "bonded": "N to 1 Si; Si to 2 Si"}, "after": {"eV_against_the_top_on_the_structures_mesh": -0.5, "parting_N5–Si10_Å": 3.18, "bonded": "N to 1 Si; Si to 1 Si"}}, "at_the_top": {"bonds_to_the_slab_Å": {"N5–Si(s)": [1.82], "Si10–Si(s)": [2.78, 2.85]}, "own_bonds_Å": {"C1–N5": 1.49, "N5–C6": 1.48, "N5–Si10": 2.17, "Si10–H11": 1.49, "Si10–H12": 1.5, "Si10–H13": 1.49}, "bader_charge_e": -0.22, "bader_charges_e": {"C1": 0.3, "N5": -1.49, "C6": 0.3, "Si10": 2.34}, "work_function_eV": {"the_layer_alone": 6.15, "with_it": 4.92}, "wavenumbers_cm-1": "158i 81 116 123 202 213 241 265 287 310 357 376 501 623 682 821 888 992 1008 1047 1075 1106 1129 1213 1393 1409 1420 1434 1438 1453 2128 2140 2163 2946 2957 3010 3033 3063 3067", "to_the_nearest_spectators_Å": ["H7–O(l) 2.15", "H2–O(l) 2.38", "H12–O(l) 2.39"], "structure_Å": "C1 0.00 0.00 2.98; H2 -0.51 -0.95 2.79; H3 1.07 -0.13 2.77; H4 -0.13 0.27 4.04; N5 -0.57 1.09 2.15; C6 0.02 2.39 2.54; H7 1.11 2.31 2.60; H8 -0.23 3.16 1.80; H9 -0.39 2.70 3.51; Si10 -2.70 1.22 2.52; H11 -2.53 2.64 2.94; H12 -4.17 1.06 2.31; H13 -2.45 0.23 3.62; Si(s) -0.88 0.71 0.39; Si(s) -3.08 1.35 -0.22; O(l) 2.70 2.66 1.20; O(l) 0.19 -1.87 0.72; O(l) -6.06 0.65 0.90"}}, "notes": ["The two faces' tops are bound in unlike ways, so their difference includes a change of path.", "In RPBE the reactant lies above the free molecule at this structure, so barriers and rates from that state mean little there."], "doubts": ["Some of these results are doubtful; see the notes after them."], "notes_on_the_results": {"doubts": ["SiH3N(CH3)2*, with the layer, moves an atom of the slab by about 1.57 Å, so it doesn't simply lie on the face as that was cut.", "In rev-vdW-DF2 1 of 5 starts of SiH3N(CH3)2* didn't stay as they were. The lowest of those moved an atom of the surface by 2.5 Å, 0.54 eV above the given state.", "SiH3*, with the layer, moves an atom of the slab by about 1.64 Å, so it doesn't simply lie on the face as that was cut.", "In rev-vdW-DF2 1 of 4 starts of SiH3* didn't stay as they were. The lowest of those moved an atom of the surface by 2.3 Å, 0.64 eV below the given state, which may be short-lived.", "In rev-vdW-DF2 2 of 3 starts of SiH3* on the clean face didn't stay as they were. The lowest of those became SiH2* + H*, 0.44 eV below the given state, which may be short-lived.", "The top, with the layer, moves an atom of the slab by about 2.01 Å, so it doesn't simply lie on the face as that was cut.", "The layer itself may not last. In rev-vdW-DF2 a structure of it in which one of the slab's atoms left its site lay 1.03 eV lower, and was set aside."]}, "run_times": ["a search for a fragment's layers with the learned potential PET-MAD (140 atoms): 8,206 s on 16 vCPUs (AMD EPYC).", "anneals by molecular dynamics, and relaxations with a learned potential, and not DFT (108 atoms): 87 s on one shared H100.", "relaxations with a learned potential, and not DFT (108 atoms): 2 s on one shared H100.", "rev-vdW-DF2 relaxation of a slab in our DFT code, 5 runs (108 atoms): 245 to 529 s each on 16 vCPUs (AMD EPYC, Intel Xeon).", "rev-vdW-DF2 single point on a slab in our DFT code, with a search for lower electronic states, 4 runs (108 to 121 atoms): 23 to 409 s each on 16 vCPUs (AMD EPYC, Intel Xeon).", "a search for a fragment's poses with the learned potential PET-MAD (97 atoms): 691 s on 16 vCPUs (Intel Xeon).", "a search for a step's saddles with the learned potential PET-MAD, 2 runs (97 to 121 atoms): 1,802 to 3,317 s each on 16 vCPUs (AMD EPYC, Intel Xeon).", "a search for a fragment's poses among spectators with the learned potential PET-MAD (121 atoms): 1,670 s on 16 vCPUs (Intel Xeon).", "rev-vdW-DF2 search for a saddle and its ends in our DFT code, with the learned potential PET-MAD choosing the steps (121 atoms): 1,096 s on 16 vCPUs (Intel Xeon).", "r²SCAN+rVV10 single point on a slab in our DFT code, with a search for lower electronic states, 2 runs (108 to 121 atoms): 147 to 241 s each on 16 vCPUs (AMD EPYC, Intel Xeon).", "optB88-vdW single point on a slab in our DFT code, with a search for lower electronic states, 2 runs (108 to 121 atoms): 69 to 111 s each on 16 vCPUs (Intel Xeon).", "RPBE single point on a slab in our DFT code, with a search for lower electronic states, 2 runs (108 to 121 atoms): 48 to 79 s each on 16 vCPUs (AMD EPYC, Intel Xeon).", "rev-vdW-DF2 force constants of an adsorbate by finite differences in our DFT code, 3 runs (121 atoms): 605 to 748 s each on 16 vCPUs (Intel Xeon)."]}